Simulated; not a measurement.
{"material": "amorphous Hf₆₀La₃₅Al₅ oxide", "family": "amorphous high-κ oxides", "design": {"base": "Hf", "second": "Al", "second_percent": 5, "third": "La", "third_percent": 35, "fourth": null, "fourth_percent": 0, "nitrogen": 0}, "nominal_atomic_percent": {"Al": 1.79, "Hf": 21.43, "La": 12.5, "O": 64.29}, "method": "The learned potential PET-MAD-S 1.6 cooled 6 melts of about 98 atoms (starting temperature 4400 to 4500 K) at 97 to 99 K/ps, with its pressure corrected to DFT's, to 45% of their starting temperature, and then to 300 K in a few ps. r²SCAN+rVV10 then relaxed each glass's atoms and volume at 0 K. Springs kept the hot anions from pairing. So fast a quench leaves more disorder than a real glass has, and the composition may really crystallise or unmix. VASP then calculated the cells in r²SCAN+rVV10 at one k-point, without spin. A cell counts as relaxed if no force is over 0.15 eV/Å. A learned potential proposes how the ions follow a strain or a field, and directions in which it slides are pinned. That can leave one cell's modulus a fifth too high. The moduli are Voigt's averages, an upper bound. Neighbours are counted within 1.32 times the cation's usual distance to its three nearest anions, and their means are over the cations. The mean bond length averages each kind of bond's median. The formation energy is from the elements' crystals and molecules, whose runs had their own cutoff and k-meshes, with no correction. The electrons' responses are plain r²SCAN's. The spectrum is of independent electrons on a finer mesh, with the empty bands raised by HSE06's shift. Tauc's line is fitted where α is 30,000 to 200,000 per cm, and no gap is given where it ends well below the cells' lowest transitions. The index is at 633 nm, from ε∞ in a finite field, with that spectrum's dispersion.", "check_against_measurements": {"summary": "Against measurements on dense films and bulk glasses of oxides and oxynitrides, this method's mean error, and its root-mean-square error in a change, were: density 1% low and 5% (45 cases); Young's modulus 18% low and 21% (29 cases); index 1% high and 3% (34 cases); dielectric constant κ 3% low and 37% (76 cases); Tauc gap 13% low and 23% (31 cases, and 1 with no value). Over amorphous materials of all sorts, they were 1% high and 2% for 50 bond lengths, and 1% high and 13% for 53 coordination numbers. No formation energy or thermal conductivity was compared.", "properties": {"density": {"bar": "met", "least_change_taken_as_resolved": "12%"}, "Young's modulus": {"bar": "missed, with an error in a change of 21% (23% among films), against a bar of 11% and 64% for predicting no change", "least_change_taken_as_resolved": "26%"}, "refractive index": {"bar": "missed, with an error in a change of 4.1% among films, against a bar of 3.5% and 19% for predicting no change", "least_change_taken_as_resolved": "7%"}, "dielectric constant κ": {"bar": "missed, with an error in a change of 37% (45% among films), against a bar of 15% and 90% for predicting no change", "least_change_taken_as_resolved": "57%"}, "Tauc gap": {"bar": "missed, with an error in a change of 23%, against a bar of 9% and 39% for predicting no change", "least_change_taken_as_resolved": "26%"}, "mean bond length": {"bar": "missed, with an error in a change of 2.7% among films, against a bar of 2% and 22% for predicting no change", "least_change_taken_as_resolved": "4%"}, "mean coordination number": {"bar": "missed, with an error in a change of 13% (15% among films), against a bar of 10% and 69% for predicting no change", "least_change_taken_as_resolved": "17%"}}}, "known_limit": "In the comparison with measurements, five of nine films with much La or Zr had a calculated κ of 1.6 to 1.8 times the measured one, though two of LaLuO₃ had a third too little. So a rise in κ that comes from adding either may not be real.", "density_g_per_cm3": {"mean": 7.973, "standard_error": 0.116, "cells": 6}, "youngs_modulus_gpa": {"mean": 113.99, "standard_error": 3.024, "cells": 6}, "refractive_index": {"mean": 2.049, "standard_error": 0.021, "cells": 4}, "static_dielectric_constant": {"mean": 20.792, "standard_error": 0.97, "cells": 4}, "tauc_gap_ev": {"mean": 5.475, "standard_error": 0.036, "cells": 4}, "mean_coordination": {"mean": 6.493, "standard_error": 0.105, "cells": 6}, "mean_bond_length_angstrom": {"mean": 2.247, "standard_error": 0.005, "cells": 6}, "formation_energy_ev_per_atom": {"mean": -3.735, "standard_error": 0.007, "cells": 6}, "reuss_lower_bound_on_youngs_modulus_gpa": 101.56, "neighbours": {"Al": {"O": {"number": 4.3, "median_distance_angstrom": 1.77}}, "Hf": {"O": {"number": 6.189, "median_distance_angstrom": 2.094}}, "La": {"O": {"number": 7.311, "median_distance_angstrom": 2.507}}, "O": {"Al": {"number": 0.113, "median_distance_angstrom": 1.77}, "Hf": {"number": 2.068, "median_distance_angstrom": 2.094}, "La": {"number": 1.424, "median_distance_angstrom": 2.507}}}, "spectrum": {"note": "Near and below the gap it includes the defect states that so fast a quench leaves.", "photon_energy_ev": [4.5, 5.0, 5.5, 6.0, 6.5, 7.0, 7.5, 8.0, 8.5], "epsilon_2": [0.0, 0.0, 0.042, 0.414, 1.439, 3.145, 4.233, 4.705, 4.952]}, "notes_on_the_results": {"remarks": ["HSE06's highest filled and lowest empty levels at Γ, which may be a defect's, lie 5.34, 5.27, 5.36, 5.48 eV apart in the cells. It puts the six levels on each side of the gap 1.14 eV further apart, on average, than r²SCAN does.", "Tauc's line is fitted to the cells' mean r²SCAN spectrum of independent electrons, raised by that much, where α is 30,000 to 200,000 cm⁻¹. α first reaches 10,000 cm⁻¹ at 5.65 eV and 100,000 cm⁻¹ at 6.25 eV.", "The cells' own indices are 2.090, 1.993, 2.072, 2.041, and those cells' mean density is 7.944 g/cm³."]}, "run_times": ["melt and quench on the learned potential PET-MAD-S 1.6 (with VASP's single points, to correct its pressure), 6 runs (98 to 101 atoms): 7,305 to 8,779 s each on 4 vCPUs (AMD EPYC).", "r²SCAN+rVV10 relaxation in VASP, 6 runs (98 to 101 atoms): 699 to 2,886 s each on 16 vCPUs (AMD EPYC, Intel Xeon).", "r²SCAN response to a field in VASP, 4 runs (98 to 101 atoms): 1,224 to 3,667 s each on 16 vCPUs (AMD EPYC, Intel Xeon).", "r²SCAN+rVV10 force constants in VASP, 4 runs (98 to 101 atoms): 1,050 to 1,510 s each on 16 vCPUs (AMD EPYC, Intel Xeon).", "r²SCAN+rVV10 elastic constants in VASP, 6 runs (98 to 101 atoms): 1,570 to 4,211 s each on 16 vCPUs (AMD EPYC, Intel Xeon).", "HSE06 levels in VASP, 4 runs (98 to 101 atoms): 353 to 701 s each on 16 vCPUs (AMD EPYC, Intel Xeon).", "r²SCAN optical spectrum in VASP, 4 runs (98 to 101 atoms): 927 to 1,440 s each on 16 vCPUs (AMD EPYC, Intel Xeon)."]}